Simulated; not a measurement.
{"step": "Ga• + H₂ → Ga–H + H", "site": "a dangling bond on Ga, backed by three As", "place": "1.0 Å into the GaAs from interface 2, the lower (110) face of GaAs under HfO₂", "stack": "HfO₂ on GaAs(110)", "series": ["a molecule that passivates one dangling bond and frees an H atom (at H104, a dangling bond on Ga, backed by three As) in a stack of HfO₂ on GaAs(110), by the molecule", "the step X• + H₂ → X–H + H (X is the site's own atom), at the dangling bonds in a stack of HfO₂ on GaAs(110)"], "model": "The clean cell has 217 atoms and is 11.3 × 12.0 Å in the plane. It repeats 16 Å of GaAs and 11 Å of amorphous HfO₂, with no vacuum. The cell is a periodic stack of 16 Å of GaAs(110), at its own r²SCAN lattice in the plane, and 11 Å of amorphous HfO₂, of about 9.7 g/cm³. The channel's two faces have 10 As–Hf, 10 Ga–O, 2 Ga–H and 2 As–H bonds. The film has just enough oxygen to close every shell. The learned potentials NEP89 and PET-MAD melted the film and cooled it over about 160 ps, with restraints that kept the faces' chosen bonds, the layers and a small dipole, and kept it from crystallising. It was chosen from several such quenches for a clean gap and a weak field in the channel, in r²SCAN. r²SCAN made and undid 12 defects in it, to let it settle, and relaxed its atoms and its period. A real interface has many local structures, and this is only one model. Its faces' As was allowed to bond to the film's metal but not to O, which sets a large dipole. One As atom there is threefold. In HSE06 the film's bands, and probably its defects' levels with them, lie 1.1 eV lower against the channel than on a cation-terminated (001) face, and the barrier for electrons is 1.0 eV in place of 2.1.", "method": "Plane-wave PAW DFT in our DFT code, with waves that fade out about a cutoff of 510 eV and end at 561, the one k-point (¼, ¼, ¼) and 0.01 eV of Gaussian smearing. A model of springs sketched routes for this step, with its possible partners and the sides from which they meet. A learned potential followed those, and proposed 4 routes. The meta-GGA r²SCAN took a single point at each one's top, and relaxed the ends of each, with all atoms free in a fixed lattice. It ran a climbing-image nudged elastic band of five inner images on 1 of them. The screened hybrid HSE06 then relaxed that route's ends and band again. The values in the double range-separated hybrid HISS and the long-range corrected hybrid LC-ωPBE are single points on HSE06's structures. The values in r²SCAN+rVV10 and the GGA RPBE are single points on r²SCAN's structures. The periodic images of each stage's fitted dipole are removed by this study's own model of layered dielectrics. Every functional's start, top and end were solved with a search for lower electronic states. This is one step at one site of one model, and another mechanism can be lower. The energies have no vibrations, tunnelling or temperature.", "known_errors": "Against 10 measured activation energies of H₂'s reaction with dangling bonds and of the H's loss, with zero-point terms, HSE06 was 0.35 eV off on average (16% of their size). That missed our marks, but beat predicting no change between like cases. The others' mean misses were: HISS 0.36 eV (17%), r²SCAN 0.39 eV (18%). At the Si and Ge of a channel, its barriers counted from H₂ in the gas were on average 0.33 eV too low (21%), and its energies to free an H atom 0.48 eV too high (18%). Some of the measured barriers count from H₂ dissolved in the oxide, which could move that first error by 0.1 eV (6%) either way. Those are all in Si, SiGe, SiC or SiO₂, and no other material's, passivant's or step's energy was checked. In 162 cases drawn at random, a wider search from another seed found a top over 0.1 eV lower in r²SCAN for 11, by up to 1.05 eV (65% of its barrier). In 124 cases, VASP's r²SCAN barrier on the same structures differed by 0.01 eV on average (0.9%). A site alone was relaxed once from the clean stack's structure, with no search for lower forms. ", "notes": ["In HSE06 and r²SCAN the H that is given off ends bonded to As9, and not as a free atom."], "conventions": "The reaction energy is the end's less the start's. Each is this route's own local minimum, with the reactants or the products side by side, and their lowest form can lie well under it. Atoms keep their numbers in the clean stack, but for added ones and the site's own H, which follow those, and z runs across the layers. Each near atom is given in one periodic image, so a bond may cross the cell's edge. An IAO charge is an atom's charge in our DFT code's intrinsic atomic orbitals.", "bonds_in_HSE06": {"broken": ["H218–H219"], "formed": ["Ga2–H218", "As9–H219"]}, "barrier_eV": {"HSE06": 0.6, "HISS": 0.72, "LC-ωPBE": 0.85, "r²SCAN": 0.53, "r²SCAN+rVV10": 0.53, "RPBE": 0.52}, "reverse_barrier_eV": {"HSE06": 0.66, "HISS": 0.89, "LC-ωPBE": 1.23, "r²SCAN": 0.58, "r²SCAN+rVV10": 0.56, "RPBE": 0.29}, "reaction_energy_eV": {"HSE06": -0.07, "HISS": -0.17, "LC-ωPBE": -0.38, "r²SCAN": -0.05, "r²SCAN+rVV10": -0.03, "RPBE": 0.23}, "eV over the neutral dangling bond alone and H₂ in the gas": {"start": {"HSE06": 0.35, "HISS": 0.31, "LC-ωPBE": 0.33, "r²SCAN": 0.3, "r²SCAN+rVV10": 0.19, "RPBE": 0.61}, "top": {"HSE06": 0.95, "HISS": 1.03, "LC-ωPBE": 1.18, "r²SCAN": 0.82, "r²SCAN+rVV10": 0.72, "RPBE": 1.13}, "end": {"HSE06": 0.28, "HISS": 0.14, "LC-ωPBE": -0.05, "r²SCAN": 0.24, "r²SCAN+rVV10": 0.16, "RPBE": 0.84}}, "eV over the neutral passivated site alone and a free H atom": {"start": {"HSE06": -1.14, "HISS": -1.06, "LC-ωPBE": -0.88, "r²SCAN": -1.28, "r²SCAN+rVV10": -1.35, "RPBE": -1.21}, "top": {"HSE06": -0.55, "HISS": -0.34, "LC-ωPBE": -0.03, "r²SCAN": -0.75, "r²SCAN+rVV10": -0.82, "RPBE": -0.7}, "end": {"HSE06": -1.21, "HISS": -1.23, "LC-ωPBE": -1.26, "r²SCAN": -1.33, "r²SCAN+rVV10": -1.38, "RPBE": -0.99}}, "reaction_energy_between_the_separated_parts_eV": {"HSE06": 1.49, "HISS": 1.37, "LC-ωPBE": 1.21, "r²SCAN": 1.57, "r²SCAN+rVV10": 1.54, "RPBE": 1.82}, "agreement_of_the_functionals": {"spread_of_the_barrier": "0.33 eV, or 55% of HSE06's barrier", "all_give_the_reaction_energy_one_sign": false}, "paths": {"HSE06": {"distance_along_it_angstrom": [0.0, 0.91, 1.91, 2.69, 3.72, 4.7, 5.56], "uncorrected_energy_eV": [0.0, 0.07, 0.11, 0.6, 0.27, 0.25, -0.06], "lengths_angstrom": {"Ga2–H218": [2.45, 2.24, 2.19, 1.74, 1.57, 1.57, 1.57], "As9–H219": [2.53, 2.44, 2.36, 1.8, 1.53, 1.51, 1.51], "H218–H219": [0.76, 0.76, 0.77, 1.09, 2.28, 3.12, 3.23]}}, "r²SCAN": {"distance_along_it_angstrom": [0.0, 0.88, 1.78, 2.66, 3.61, 4.59, 5.49], "uncorrected_energy_eV": [0.0, 0.06, 0.1, 0.53, 0.27, 0.16, -0.05], "lengths_angstrom": {"Ga2–H218": [2.45, 2.22, 2.2, 1.73, 1.56, 1.57, 1.56], "As9–H219": [2.56, 2.47, 2.37, 1.79, 1.53, 1.52, 1.51], "H218–H219": [0.75, 0.76, 0.77, 1.11, 2.21, 2.92, 3.24]}}}, "hydrogen's_vibrations_in_r²SCAN": {"moving_atoms_with_all_others_held": ["H218", "H219"], "harmonic_modes_per_cm": {"start": [340, 367, 404, 492, 567, 4114], "top": ["1006i", 488, 737, 881, 911, 1338], "end": [503, 553, 570, 681, 1873, 2152], "H₂ in the gas": [4437]}, "zero_point_energy_to_add_eV": {"barrier": {"H": -0.12, "D": -0.085}, "top_over_H₂_in_the_gas": {"H": -0.01, "D": 0.0}, "reverse_barrier": {"H": -0.123, "D": -0.087}, "reaction_energy": {"H": 0.003, "D": 0.002}}}, "rates": {"about": "Estimates as (kT/h) exp(−barrier/kT), with any zero-point term above, and with no entropy or tunnelling. They are for atoms that already lie as at that end, so the supply of a reactant isn't in them. A barrier under 0.15 eV has none, nor has a path with no top between its ends, or an end that is held or that lies over a dip. The isotope ratio is from the harmonic partition functions of the modes above. An error of 0.1 eV is a factor of 18 at 125 °C, and of 6 at 400 °C.", "forward at 125 °C": {"log10_per_second": {"HSE06": 6.8, "HISS": 5.3, "LC-ωPBE": 3.7, "r²SCAN": 7.7, "r²SCAN+rVV10": 7.7, "RPBE": 7.9}, "spread_in_decades": 4.2, "rate_over_that_with_D_for_every_moving_H": 4.3}, "forward at 400 °C": {"log10_per_second": {"HSE06": 9.6, "HISS": 8.7, "LC-ωPBE": 7.7, "r²SCAN": 10.1, "r²SCAN+rVV10": 10.1, "RPBE": 10.2}, "spread_in_decades": 2.5, "rate_over_that_with_D_for_every_moving_H": 2.7}, "reverse at 125 °C": {"log10_per_second": {"HSE06": 6.1, "HISS": 3.2, "LC-ωPBE": -1.1, "r²SCAN": 7.1, "r²SCAN+rVV10": 7.4, "RPBE": 10.8}, "spread_in_decades": 11.9, "rate_over_that_with_D_for_every_moving_H": 3.2}, "reverse at 400 °C": {"log10_per_second": {"HSE06": 9.1, "HISS": 7.4, "LC-ωPBE": 4.9, "r²SCAN": 9.7, "r²SCAN+rVV10": 9.9, "RPBE": 11.9}, "spread_in_decades": 7.0, "rate_over_that_with_D_for_every_moving_H": 2.1}}, "electrons_in_HSE06": {"gap of GaAs, eV": 1.25, "start": {"iao_charges": {"H218": -0.02, "H219": 0.04, "Ga2": -0.03}, "hirshfeld_spins": {"Ga2": 0.4, "As1": 0.09, "As14": 0.08}, "localised orbitals over the valence edge of GaAs": [{"eV": 0.63, "spin": "up", "filling": 1.0, "largest_shares": {"Ga2": 0.34, "As14": 0.09, "As1": 0.08, "As3": 0.06}}, {"eV": 1.8, "spin": "down", "filling": 0.0, "largest_shares": {"Ga2": 0.25, "As1": 0.07, "As14": 0.06, "As3": 0.05}}]}, "top": {"iao_charges": {"H218": -0.09, "H219": 0.02, "Ga2": 0.1}, "hirshfeld_spins": {"Ga10": 0.24, "Ga2": 0.11, "As9": 0.1, "As22": 0.09}, "localised orbitals over the valence edge of GaAs": [{"eV": 0.74, "spin": "up", "filling": 1.0, "largest_shares": {"Ga10": 0.22, "H219": 0.1, "As9": 0.1, "As22": 0.09}}, {"eV": 1.57, "spin": "down", "filling": 0.0, "largest_shares": {"Ga10": 0.2, "H219": 0.09, "As9": 0.08, "Ga2": 0.08}}]}, "end": {"iao_charges": {"H218": -0.14, "H219": 0.0, "Ga2": 0.1}, "hirshfeld_spins": {"Ga8": 0.27, "Hf187": 0.14, "As20": 0.11, "As7": 0.08}, "localised orbitals over the valence edge of GaAs": [{"eV": 0.82, "spin": "up", "filling": 1.0, "largest_shares": {"Ga8": 0.25, "As20": 0.12, "Hf187": 0.09, "As7": 0.08}}]}}, "ends_in_HSE06": {"start": [{"atom": "H218", "bonds_angstrom": {"H219": 0.757}}, {"atom": "H219", "bonds_angstrom": {"H218": 0.757}}, {"atom": "Ga2", "bonds_angstrom": {"As1": 2.508, "As14": 2.519, "As3": 2.547}, "bond_angles_degrees": [105.6, 112.6, 112.7]}], "end": [{"atom": "H218", "bonds_angstrom": {"Ga2": 1.568}}, {"atom": "H219", "bonds_angstrom": {"As9": 1.513}}, {"atom": "Ga2", "bonds_angstrom": {"H218": 1.568, "As14": 2.477, "As1": 2.491, "As3": 2.507}, "bond_angles_degrees": [100.2, 103.8, 108.4, 112.3, 116.2, 116.4]}]}, "near_atoms_in_HSE06_angstrom": {"start": {"H219": [-0.58, -1.17, -0.14], "H218": [-1.27, -0.87, -0.09], "As9": [1.89, -1.02, 0.42], "Ga2": [-2.55, 1.03, 0.77], "O153": [-0.61, -0.78, -2.67], "O132": [0.71, 1.79, -2.09], "Ga19": [0.6, -0.94, 2.58], "Ga8": [3.01, 1.15, 0.53], "As14": [-0.97, 1.0, 2.73], "Hf184": [-0.97, 1.31, -3.18], "O209": [-2.74, 1.44, -2.23], "Hf200": [-1.78, -2.39, -2.54], "O105": [-1.82, -3.47, -0.79], "Ga4": [-2.61, -2.99, 0.96], "O186": [2.71, -0.59, -3.06], "Hf113": [1.06, -1.49, -3.71], "As16": [-0.95, -2.9, 2.76], "O107": [3.63, 1.65, -1.31], "As3": [-4.05, -1.02, 0.69], "O118": [-1.19, 3.31, -2.33], "O138": [0.34, -3.15, -2.79], "O167": [-3.48, -1.34, -2.43], "Ga10": [3.49, -2.81, 0.89], "As1": [-4.1, 3.0, 0.82], "Hf214": [-3.16, 3.5, -1.81], "Ga5": [-2.67, 4.9, 1.19], "Ga13": [-5.25, -0.9, 2.81]}, "top, those over 0.1 Å from the start": {"H219": [0.0, 0.0, 0.0], "H218": [-0.97, 0.49, -0.07], "As9": [1.54, -0.84, 0.41], "Ga2": [-2.4, 0.86, 0.86], "Ga19": [0.53, -0.9, 2.68], "Ga8": [2.9, 1.2, 0.51], "As14": [-0.98, 1.03, 2.88], "Ga10": [3.47, -2.71, 0.78], "As1": [-3.89, 2.88, 0.83]}, "end, those over 0.1 Å from the start": {"H219": [1.25, -1.09, -0.37], "H218": [-1.32, 0.85, -0.3], "As9": [2.18, -0.82, 0.79], "Ga2": [-2.41, 0.9, 0.84], "Ga19": [0.56, -0.92, 2.77], "Ga8": [3.37, 1.44, 0.51], "As14": [-0.95, 1.01, 2.83], "O107": [3.56, 1.6, -1.53], "Ga10": [3.55, -2.89, 0.92], "As1": [-3.9, 2.9, 0.84], "Ga13": [-5.16, -0.92, 2.86]}}, "run_times": ["r²SCAN relaxation in our DFT code (217 atoms): 143 s on 16 vCPUs (AMD EPYC).", "r²SCAN single point with a search for lower states in our DFT code, 5 runs (216 to 218 atoms): 228 to 562 s each on 32 vCPUs (AMD EPYC, Intel Xeon).", "sketches of the reaction's routes from a model of springs: 5 s on 2 vCPUs (AMD EPYC).", "searches for saddles and their ends with a learned potential, and not DFT (218 atoms): 35 s on one shared H100.", "r²SCAN single point in our DFT code, 4 runs (218 atoms): 96 to 278 s each on 32 vCPUs (Intel Xeon).", "r²SCAN relaxation of a reaction's end in our DFT code, 9 runs (216 to 218 atoms): 155 to 1,071 s each on 32 vCPUs (AMD EPYC, Intel Xeon).", "r²SCAN elastic band in our DFT code (218 atoms): 3,354 s on 32 vCPUs (AMD EPYC).", "HSE06 relaxation in our DFT code (217 atoms): 416 s on 32 vCPUs (AMD EPYC).", "HSE06 single point with a search for lower states in our DFT code, 2 runs (216 to 217 atoms): 64 to 73 s each on one H100.", "HSE06 relaxation of a reaction's end in our DFT code, 2 runs (218 atoms): 29 to 39 s each on one H200.", "HSE06 elastic band in our DFT code (218 atoms): 470 s on one H200.", "HSE06 single point with a search for lower states in our DFT code, 3 runs (218 atoms): 2,862 to 12,348 s each on 60 vCPUs (Intel Xeon).", "HSE06 relaxation of a reaction's end in our DFT code (216 atoms): 1,020 s on 32 vCPUs (Intel Xeon).", "HISS single point with a search for lower states in our DFT code, 3 runs (218 atoms): 1,375 to 4,034 s each on 60 vCPUs (Intel Xeon).", "HISS single point with a search for lower states in our DFT code (217 atoms): 97 s on one H200.", "HISS single point with a search for lower states in our DFT code (216 atoms): 79 s on one H100.", "RPBE single point with a search for lower states in our DFT code, 5 runs (216 to 218 atoms): 167 to 502 s each on 32 vCPUs (AMD EPYC, Intel Xeon).", "r²SCAN+rVV10 single point with a search for lower states in our DFT code, 5 runs (216 to 218 atoms): 193 to 525 s each on 32 vCPUs (AMD EPYC, Intel Xeon).", "LC-ωPBE single point with a search for lower states in our DFT code, 3 runs (218 atoms): 6,822 to 14,568 s each on 60 vCPUs (Intel Xeon).", "LC-ωPBE single point with a search for lower states in our DFT code (217 atoms): 142 s on one H200.", "LC-ωPBE single point with a search for lower states in our DFT code (216 atoms): 147 s on one H100.", "r²SCAN displacements of hydrogen in our DFT code, 3 runs (218 atoms): 593 to 1,835 s each on 32 vCPUs (AMD EPYC, Intel Xeon)."]}